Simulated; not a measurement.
{"material": "amorphous Sn₀.₆Ta₀.₄O₂.₂ on GaN", "family": "amorphous insulators on GaN and silicon carbide", "design": {"channel": "GaN", "host": "Sn", "guest": "Ta", "share": 0.4, "nitrogen": 0}, "what": "one periodic stack of amorphous Sn₀.₆Ta₀.₄O₂.₂ and GaN(0001), with two interfaces", "formula": "Ga120Sn21Ta14H18N120O86", "method": "Quenched from the melt with the learned potential PET-MAD, and partly relaxed in r²SCAN with the channel's inner planes held. The barriers use this stack's line-up, HSE06 edges for the channel, and dielectric-dependent PBE0 edges for the vibrating glass. The channel is two mirrored halves, whose backs are capped with hydrogen and face each other across a gap.", "check_against_measurements": {"summary": "Barriers for holes were compared with 18 photoemission values from three groups, mostly of simple oxides on GaN. A change of insulator within one group's values was 0.63 eV off, against 1.03 eV for predicting no change, but among the metal oxides alone it was hardly better than predicting no change. Barriers for electrons failed the same check (1.6 eV off, no better than no change), and oxynitrides, the interface's own dipole and the other properties are unchecked.", "properties": {"barrier for holes": {"bar": "missed, with an error in a change of 0.63 eV, where 0.5 was allowed and predicting no change gives 1.03", "least_change_taken_as_resolved": "0.65 eV"}}, "failed": {"barrier for electrons": "an error in a change of 1.63 eV, against a bar of 0.50 and 1.60 for predicting no change"}}, "known_limit": "Against 12 measured cases on GaN and SiC, ten of this method's conduction edges were within about 0.8 eV, as often high as low. MgO's was about 3 eV too low, and that of an oxide of Al and Ti 1.5 eV too high. So a change in the barrier for electrons between insulators was no better than predicting none.", "caveats": ["By our own rule, a cell is partly crystallised if its cations' strongest Bragg peak is over half a perfect crystal's. Glassy ones have 0.15 to 0.4 of it, and some lie between.", "The hybrid's gaps of these glasses can miss those of real films by about 2 eV either way. Silica's is 9.9 eV against a measured 8.9 (Afanas'ev and Stesmans, 2000), and MgO's barriers on GaN are 2.3 eV for holes and 0.1 for electrons, against a measured 1.2 and 2.8 (Supardan and colleagues, 2019)."], "quench_ps": 13.8, "partly_crystallised": false, "strongest_bragg_peak_of_the_cations": 0.294, "barriers_ev": {"electrons": -0.18, "holes": 1.46}, "r2scan_gap_at_one_k_point_ev": 2.075, "largest_force_left_ev_angstrom": 0.244, "structure_from_learned_potential": {"lattice_angstrom": [[9.567, 5.524, 0.0], [-9.567, 5.524, 0.0], [0.0, 0.0, 48.042]], "sites_fractional": [["Ga", 0.0053, 0.5029, 0.5855], ["Ga", 0.169, 0.8343, 0.5837], ["Ga", 0.0012, 0.9986, 0.5832], ["Ga", 0.1714, 0.3326, 0.5836], ["Ga", 0.3351, 0.6635, 0.5832], ["Ga", 0.3369, 0.1675, 0.5827], ["Ga", 0.5019, 0.4977, 0.5837], ["Ga", 0.668, 0.832, 0.5841], ["Ga", 0.5005, 0.9948, 0.5847], ["Ga", 0.6675, 0.3304, 0.5875], ["Ga", 0.8391, 0.6672, 0.5862], ["Ga", 0.8344, 0.1656, 0.583], ["N", 0.1704, 0.6685, 0.5708], ["N", 0.3368, 0.9979, 0.5702], ["N", 0.167, 0.1651, 0.5701], ["N", 0.3353, 0.4984, 0.5697], ["N", 0.5021, 0.8311, 0.5703], ["N", 0.5066, 0.3344, 0.5705], ["N", 0.6707, 0.6665, 0.5718], ["N", 0.8334, 0.9978, 0.5702], ["N", 0.6655, 0.1631, 0.5715], ["N", 0.8351, 0.4969, 0.5723], ["N", 0.0029, 0.833, 0.5701], ["N", 0.0027, 0.3339, 0.5711], ["Ga", 0.1669, 0.6668, 0.5303], ["Ga", 0.3338, 0.9993, 0.5301], ["Ga", 0.1665, 0.1664, 0.5299], ["Ga", 0.3336, 0.4997, 0.5298], ["Ga", 0.5005, 0.8335, 0.5301], ["Ga", 0.5018, 0.3337, 0.5303], ["Ga", 0.6677, 0.6668, 0.5308], ["Ga", 0.8332, 0.9996, 0.53], ["Ga", 0.666, 0.1665, 0.5307], ["Ga", 0.8332, 0.4991, 0.5314], ["Ga", 0.0001, 0.8329, 0.5301], ["Ga", 0.0006, 0.3339, 0.5305], ["N", 0.0, 0.5, 0.5166], ["N", 0.1667, 0.8333, 0.5166], ["N", 0.0, 0.0, 0.5166], ["N", 0.1667, 0.3333, 0.5166], ["N", 0.3333, 0.6667, 0.5166], ["N", 0.3333, 0.1667, 0.5166], ["N", 0.5, 0.5, 0.5166], ["N", 0.6667, 0.8333, 0.5166], ["N", 0.5, 0.0, 0.5166], ["N", 0.6667, 0.3333, 0.5166], ["N", 0.8333, 0.6667, 0.5166], ["N", 0.8333, 0.1667, 0.5166], ["Ga", 0.0, 0.5, 0.4759], ["Ga", 0.1667, 0.8333, 0.4759], ["Ga", 0.0, 0.0, 0.4759], ["Ga", 0.1667, 0.3333, 0.4759], ["Ga", 0.3333, 0.6667, 0.4759], ["Ga", 0.3333, 0.1667, 0.4759], ["Ga", 0.5, 0.5, 0.4759], ["Ga", 0.6667, 0.8333, 0.4759], ["Ga", 0.5, 0.0, 0.4759], ["Ga", 0.6667, 0.3333, 0.4759], ["Ga", 0.8333, 0.6667, 0.4759], ["Ga", 0.8333, 0.1667, 0.4759], ["N", 0.1667, 0.6667, 0.4626], ["N", 0.3333, 1.0, 0.4626], ["N", 0.1667, 0.1667, 0.4626], ["N", 0.3333, 0.5, 0.4626], ["N", 0.5, 0.8333, 0.4626], ["N", 0.5, 0.3333, 0.4626], ["N", 0.6667, 0.6667, 0.4626], ["N", 0.8333, 1.0, 0.4626], ["N", 0.6667, 0.1667, 0.4626], ["N", 0.8333, 0.5, 0.4626], ["N", 0.0, 0.8333, 0.4626], ["N", 1.0, 0.3333, 0.4626], ["Ga", 0.1667, 0.6667, 0.4218], ["Ga", 0.3333, 1.0, 0.4218], ["Ga", 0.1667, 0.1667, 0.4218], ["Ga", 0.3333, 0.5, 0.4218], ["Ga", 0.5, 0.8333, 0.4218], ["Ga", 0.5, 0.3333, 0.4218], ["Ga", 0.6667, 0.6667, 0.4218], ["Ga", 0.8333, 1.0, 0.4218], ["Ga", 0.6667, 0.1667, 0.4218], ["Ga", 0.8333, 0.5, 0.4218], ["Ga", 0.0, 0.8333, 0.4218], ["Ga", 1.0, 0.3333, 0.4218], ["N", 0.0, 0.5, 0.4085], ["N", 0.1667, 0.8333, 0.4085], ["N", 0.0, 0.0, 0.4085], ["N", 0.1667, 0.3333, 0.4085], ["N", 0.3333, 0.6667, 0.4085], ["N", 0.3333, 0.1667, 0.4085], ["N", 0.5, 0.5, 0.4085], ["N", 0.6667, 0.8333, 0.4085], ["N", 0.5, 0.0, 0.4085], ["N", 0.6667, 0.3333, 0.4085], ["N", 0.8333, 0.6667, 0.4085], ["N", 0.8333, 0.1667, 0.4085], ["Ga", 0.0, 0.5, 0.3678], ["Ga", 0.1667, 0.8333, 0.3678], ["Ga", 0.0, 0.0, 0.3678], ["Ga", 0.1667, 0.3333, 0.3678], ["Ga", 0.3333, 0.6667, 0.3678], ["Ga", 0.3333, 0.1667, 0.3678], ["Ga", 0.5, 0.5, 0.3678], ["Ga", 0.6667, 0.8333, 0.3678], ["Ga", 0.5, 0.0, 0.3678], ["Ga", 0.6667, 0.3333, 0.3678], ["Ga", 0.8333, 0.6667, 0.3678], ["Ga", 0.8333, 0.1667, 0.3678], ["N", 0.1667, 0.6667, 0.3545], ["N", 0.3333, 1.0, 0.3545], ["N", 0.1667, 0.1667, 0.3545], ["N", 0.3333, 0.5, 0.3545], ["N", 0.5, 0.8333, 0.3545], ["N", 0.5, 0.3333, 0.3545], ["N", 0.6667, 0.6667, 0.3545], ["N", 0.8333, 1.0, 0.3545], ["N", 0.6667, 0.1667, 0.3545], ["N", 0.8333, 0.5, 0.3545], ["N", 0.0, 0.8333, 0.3545], ["N", 1.0, 0.3333, 0.3545], ["H", 0.3333, 1.0, 0.3332], ["H", 0.1667, 0.1667, 0.3332], ["H", 0.3333, 0.5, 0.3332], ["H", 0.5, 0.8333, 0.3332], ["H", 0.6667, 0.6667, 0.3332], ["H", 0.6667, 0.1667, 0.3332], ["H", 0.8333, 0.5, 0.3332], ["H", 0.0, 0.8333, 0.3332], ["H", 1.0, 0.3333, 0.3332], ["Ga", 0.9985, 0.5021, 0.9995], ["Ga", 0.1656, 0.8343, 0.999], ["Ga", 0.0005, 0.0015, 0.0013], ["Ga", 0.166, 0.3343, 0.9982], ["Ga", 0.3345, 0.6666, 0.9997], ["Ga", 0.3327, 0.1664, 0.0032], ["Ga", 0.5049, 0.4962, 0.9962], ["Ga", 0.6669, 0.834, 0.0007], ["Ga", 0.4976, 0.9982, 0.9992], ["Ga", 0.6672, 0.3306, 0.0013], ["Ga", 0.8363, 0.6698, 0.0001], ["Ga", 0.8341, 0.1665, 0.0009], ["N", 0.1672, 0.6674, 0.0131], ["N", 0.3312, 0.9978, 0.0139], ["N", 0.1644, 0.1699, 0.014], ["N", 0.3382, 0.4995, 0.0112], ["N", 0.4994, 0.8318, 0.0133], ["N", 0.5013, 0.3336, 0.0138], ["N", 0.6664, 0.6648, 0.0121], ["N", 0.8338, 0.9992, 0.0145], ["N", 0.6655, 0.163, 0.0135], ["N", 0.8333, 0.5013, 0.0135], ["N", 0.0021, 0.8361, 0.0137], ["N", 0.0009, 0.3368, 0.0129], ["Ga", 0.1668, 0.6669, 0.0536], ["Ga", 0.3329, 0.9989, 0.0541], ["Ga", 0.1657, 0.1675, 0.0542], ["Ga", 0.3346, 0.4997, 0.0527], ["Ga", 0.4998, 0.8332, 0.0538], ["Ga", 0.5006, 0.3345, 0.054], ["Ga", 0.6661, 0.6658, 0.0532], ["Ga", 0.8335, 0.9998, 0.0544], ["Ga", 0.6663, 0.1656, 0.0539], ["Ga", 0.834, 0.5004, 0.0539], ["Ga", 0.0008, 0.8338, 0.054], ["Ga", 0.0007, 0.3342, 0.0535], ["N", 0.0, 0.5, 0.0674], ["N", 0.1667, 0.8333, 0.0674], ["N", 0.0, 0.0, 0.0674], ["N", 0.1667, 0.3333, 0.0674], ["N", 0.3333, 0.6667, 0.0674], ["N", 0.3333, 0.1667, 0.0674], ["N", 0.5, 0.5, 0.0674], ["N", 0.6667, 0.8333, 0.0674], ["N", 0.5, 0.0, 0.0674], ["N", 0.6667, 0.3333, 0.0674], ["N", 0.8333, 0.6667, 0.0674], ["N", 0.8333, 0.1667, 0.0674], ["Ga", 0.0, 0.5, 0.1081], ["Ga", 0.1667, 0.8333, 0.1081], ["Ga", 0.0, 0.0, 0.1081], ["Ga", 0.1667, 0.3333, 0.1081], ["Ga", 0.3333, 0.6667, 0.1081], ["Ga", 0.3333, 0.1667, 0.1081], ["Ga", 0.5, 0.5, 0.1081], ["Ga", 0.6667, 0.8333, 0.1081], ["Ga", 0.5, 0.0, 0.1081], ["Ga", 0.6667, 0.3333, 0.1081], ["Ga", 0.8333, 0.6667, 0.1081], ["Ga", 0.8333, 0.1667, 0.1081], ["N", 0.1667, 0.6667, 0.1214], ["N", 0.3333, 1.0, 0.1214], ["N", 0.1667, 0.1667, 0.1214], ["N", 0.3333, 0.5, 0.1214], ["N", 0.5, 0.8333, 0.1214], ["N", 0.5, 0.3333, 0.1214], ["N", 0.6667, 0.6667, 0.1214], ["N", 0.8333, 1.0, 0.1214], ["N", 0.6667, 0.1667, 0.1214], ["N", 0.8333, 0.5, 0.1214], ["N", 0.0, 0.8333, 0.1214], ["N", 1.0, 0.3333, 0.1214], ["Ga", 0.1667, 0.6667, 0.1622], ["Ga", 0.3333, 1.0, 0.1622], ["Ga", 0.1667, 0.1667, 0.1622], ["Ga", 0.3333, 0.5, 0.1622], ["Ga", 0.5, 0.8333, 0.1622], ["Ga", 0.5, 0.3333, 0.1622], ["Ga", 0.6667, 0.6667, 0.1622], ["Ga", 0.8333, 1.0, 0.1622], ["Ga", 0.6667, 0.1667, 0.1622], ["Ga", 0.8333, 0.5, 0.1622], ["Ga", 0.0, 0.8333, 0.1622], ["Ga", 1.0, 0.3333, 0.1622], ["N", 0.0, 0.5, 0.1755], ["N", 0.1667, 0.8333, 0.1755], ["N", 0.0, 0.0, 0.1755], ["N", 0.1667, 0.3333, 0.1755], ["N", 0.3333, 0.6667, 0.1755], ["N", 0.3333, 0.1667, 0.1755], ["N", 0.5, 0.5, 0.1755], ["N", 0.6667, 0.8333, 0.1755], ["N", 0.5, 0.0, 0.1755], ["N", 0.6667, 0.3333, 0.1755], ["N", 0.8333, 0.6667, 0.1755], ["N", 0.8333, 0.1667, 0.1755], ["Ga", 0.0, 0.5, 0.2162], ["Ga", 0.1667, 0.8333, 0.2162], ["Ga", 0.0, 0.0, 0.2162], ["Ga", 0.1667, 0.3333, 0.2162], ["Ga", 0.3333, 0.6667, 0.2162], ["Ga", 0.3333, 0.1667, 0.2162], ["Ga", 0.5, 0.5, 0.2162], ["Ga", 0.6667, 0.8333, 0.2162], ["Ga", 0.5, 0.0, 0.2162], ["Ga", 0.6667, 0.3333, 0.2162], ["Ga", 0.8333, 0.6667, 0.2162], ["Ga", 0.8333, 0.1667, 0.2162], ["N", 0.1667, 0.6667, 0.2296], ["N", 0.3333, 1.0, 0.2296], ["N", 0.1667, 0.1667, 0.2296], ["N", 0.3333, 0.5, 0.2296], ["N", 0.5, 0.8333, 0.2296], ["N", 0.5, 0.3333, 0.2296], ["N", 0.6667, 0.6667, 0.2296], ["N", 0.8333, 1.0, 0.2296], ["N", 0.6667, 0.1667, 0.2296], ["N", 0.8333, 0.5, 0.2296], ["N", 0.0, 0.8333, 0.2296], ["N", 1.0, 0.3333, 0.2296], ["H", 0.3333, 1.0, 0.2508], ["H", 0.1667, 0.1667, 0.2508], ["H", 0.3333, 0.5, 0.2508], ["H", 0.5, 0.8333, 0.2508], ["H", 0.6667, 0.6667, 0.2508], ["H", 0.6667, 0.1667, 0.2508], ["H", 0.8333, 0.5, 0.2508], ["H", 0.0, 0.8333, 0.2508], ["H", 1.0, 0.3333, 0.2508], ["O", 0.8018, 0.8501, 0.9131], ["O", 0.5703, 0.1448, 0.8053], ["Ta", 0.8777, 0.8299, 0.8807], ["O", 0.7181, 0.8863, 0.8659], ["O", 0.6613, 0.4548, 0.6851], ["O", 0.1732, 0.8456, 0.6229], ["Sn", 0.3261, 0.1694, 0.695], ["O", 0.763, 0.0732, 0.912], ["O", 0.2096, 0.5033, 0.8054], ["O", 0.4889, 0.9455, 0.7153], ["Ta", 0.2041, 0.0946, 0.8409], ["O", 0.188, 0.4734, 0.6646], ["O", 0.2977, 0.29, 0.9179], ["O", 0.0221, 0.9806, 0.8581], ["Ta", 0.3518, 0.4611, 0.6484], ["Ta", 0.1782, 0.1284, 0.9381], ["Sn", 0.6085, 0.4871, 0.8555], ["Sn", 0.0052, 0.834, 0.6453], ["O", 0.8045, 0.509, 0.9207], ["O", 0.4701, 0.9529, 0.6238], ["O", 0.1856, 0.3377, 0.6221], ["O", 0.6897, 0.8545, 0.9627], ["O", 0.6494, 0.9431, 0.672], ["O", 0.3035, 0.1613, 0.9659], ["O", 0.837, 0.0233, 0.7177], ["O", 0.4574, 0.2516, 0.7264], ["Sn", 0.6179, 0.0061, 0.7786], ["O", 0.6692, 0.3976, 0.7679], ["Ta", 0.6189, 0.3997, 0.9348], ["O", 0.8439, 0.3567, 0.7971], ["O", 0.5377, 0.114, 0.8603], ["O", 0.0122, 0.7071, 0.6751], ["O", 0.6718, 0.3267, 0.9635], ["O", 0.2164, 0.2415, 0.8202], ["Sn", 0.8303, 0.994, 0.6464], ["O", 0.8241, 0.1783, 0.8645], ["O", 0.0107, 0.1127, 0.9147], ["O", 0.286, 0.0415, 0.8116], ["O", 0.91, 0.4052, 0.6644], ["O", 0.6142, 0.6025, 0.7333], ["O", 0.3545, 0.4662, 0.7689], ["Sn", 0.6926, 0.3222, 0.6643], ["O", 0.3396, 0.2139, 0.8672], ["Ta", 0.3328, 0.4115, 0.888], ["Sn", 0.3466, 0.0206, 0.6415], ["Sn", 0.6191, 0.8168, 0.83], ["O", 0.0001, 0.3786, 0.9116], ["O", 0.1241, 0.5968, 0.7056], ["O", 0.7305, 0.9833, 0.8072], ["O", 0.4762, 0.1523, 0.6709], ["Ta", 0.8276, 0.9977, 0.942], ["O", 0.6143, 0.8658, 0.7519], ["O", 0.5405, 0.4798, 0.9586], ["O", 0.0582, 0.5818, 0.7622], ["Ta", 0.9783, 0.6581, 0.9354], ["O", 0.8533, 0.161, 0.6213], ["O", 0.5333, 0.6615, 0.8027], ["O", 0.474, 0.6422, 0.667], ["Sn", 0.3897, 0.081, 0.8913], ["O", 0.1564, 0.821, 0.9601], ["O", 0.5274, 0.2343, 0.9145], ["O", 0.8685, 0.6724, 0.623], ["O", 0.5402, 0.4674, 0.8944], ["Sn", 0.0974, 0.5948, 0.6626], ["O", 0.0024, 0.0108, 0.9615], ["Sn", 0.9741, 0.9688, 0.7078], ["Ta", 0.9639, 0.2269, 0.8908], ["O", 0.9118, 0.7904, 0.7271], ["O", 0.2717, 0.9554, 0.8579], ["O", 0.1565, 0.122, 0.7166], ["O", 0.1629, 0.338, 0.9595], ["O", 0.3713, 0.6634, 0.621], ["O", 0.3349, 0.6539, 0.7437], ["O", 0.9748, 0.7604, 0.9011], ["Ta", 0.6726, 0.3437, 0.8055], ["O", 0.1957, 0.8495, 0.7278], ["O", 0.4269, 0.8886, 0.797], ["O", 0.4443, 0.9369, 0.9043], ["O", 0.848, 0.1459, 0.9637], ["O", 0.7611, 0.6864, 0.8553], ["O", 0.6702, 0.2949, 0.6242], ["Sn", 0.6273, 0.435, 0.7262], ["O", 0.4763, 0.9834, 0.9619], ["O", 0.324, 0.7837, 0.6694], ["O", 0.4243, 0.5083, 0.8515], ["O", 0.3073, 0.5357, 0.9079], ["Sn", 0.007, 0.6839, 0.721], ["O", 0.8404, 0.4825, 0.7264], ["Ta", 0.4157, 0.9897, 0.8283], ["O", 0.1953, 0.9966, 0.6686], ["Sn", 0.3299, 0.835, 0.94], ["O", 0.4799, 0.481, 0.6213], ["O", 0.0623, 0.5078, 0.6219], ["O", 0.0074, 0.52, 0.9604], ["Sn", 0.3593, 0.444, 0.811], ["O", 0.0338, 0.336, 0.7547], ["Sn", 0.6341, 0.0121, 0.8789], ["Ta", 0.1779, 0.5077, 0.7676], ["O", 0.7298, 0.4157, 0.8422], ["O", 0.1596, 0.6737, 0.9199], ["O", 0.527, 0.4062, 0.816], ["Sn", 0.8688, 0.37, 0.756], ["O", 0.3398, 0.1628, 0.6195], ["O", 0.3218, 0.6647, 0.9605], ["O", 0.9739, 0.9737, 0.6212], ["O", 0.1433, 0.3046, 0.873], ["Sn", 0.3097, 0.7739, 0.714], ["Ta", 0.4863, 0.7965, 0.6482], ["Sn", 0.5181, 0.661, 0.7584], ["O", 0.7143, 0.1554, 0.7492], ["Sn", 0.1603, 0.4974, 0.9386], ["O", 0.8796, 0.689, 0.9628], ["Sn", 0.0119, 0.3155, 0.6446], ["Ta", 0.6827, 0.0426, 0.7103], ["O", 0.6604, 0.8522, 0.6233], ["O", 0.4889, 0.8728, 0.8482], ["O", 0.8829, 0.8747, 0.6713], ["O", 0.2199, 0.0149, 0.9161], ["O", 0.3454, 0.333, 0.6728], ["O", 0.9715, 0.1538, 0.6685], ["O", 0.7253, 0.2058, 0.6936]]}, "structure_after_r2scan": {"lattice_angstrom": [[9.567, 5.524, 0.0], [-9.567, 5.524, 0.0], [0.0, 0.0, 48.042]], "sites_fractional": [["Ga", 0.0016, 0.5007, 0.5851], ["Ga", 0.1678, 0.8341, 0.5835], ["Ga", 0.9994, 0.9978, 0.5833], ["Ga", 0.1696, 0.3322, 0.5832], ["Ga", 0.3346, 0.6637, 0.583], ["Ga", 0.3361, 0.1659, 0.5837], ["Ga", 0.4996, 0.4969, 0.5842], ["Ga", 0.6671, 0.8318, 0.5843], ["Ga", 0.4997, 0.9955, 0.5841], ["Ga", 0.6668, 0.3312, 0.5858], ["Ga", 0.8366, 0.6656, 0.5855], ["Ga", 0.8324, 0.1642, 0.5827], ["N", 0.1685, 0.6669, 0.5713], ["N", 0.3357, 0.9974, 0.5703], ["N", 0.1667, 0.1644, 0.5708], ["N", 0.3341, 0.4983, 0.57], ["N", 0.5017, 0.8311, 0.5705], ["N", 0.5032, 0.3338, 0.5707], ["N", 0.6679, 0.6656, 0.5721], ["N", 0.8322, 0.9969, 0.5704], ["N", 0.6649, 0.1631, 0.5712], ["N", 0.8342, 0.4976, 0.5715], ["N", 0.0016, 0.8328, 0.5703], ["N", 0.001, 0.3329, 0.5711], ["Ga", 0.1666, 0.6667, 0.5303], ["Ga", 0.3337, 0.9996, 0.53], ["Ga", 0.1667, 0.1663, 0.5301], ["Ga", 0.3337, 0.4997, 0.5297], ["Ga", 0.5006, 0.8335, 0.5299], ["Ga", 0.501, 0.3336, 0.5303], ["Ga", 0.6671, 0.6665, 0.5307], ["Ga", 0.833, 0.9993, 0.5298], ["Ga", 0.6659, 0.1664, 0.5303], ["Ga", 0.8332, 0.4995, 0.5308], ["Ga", 0.0, 0.833, 0.53], ["Ga", 0.0004, 0.3339, 0.5302], ["N", 0.0, 0.5, 0.5166], ["N", 0.1667, 0.8333, 0.5166], ["N", 0.0, 0.0, 0.5166], ["N", 0.1667, 0.3333, 0.5166], ["N", 0.3333, 0.6667, 0.5166], ["N", 0.3333, 0.1667, 0.5166], ["N", 0.5, 0.5, 0.5166], ["N", 0.6667, 0.8333, 0.5166], ["N", 0.5, 0.0, 0.5166], ["N", 0.6667, 0.3333, 0.5166], ["N", 0.8333, 0.6667, 0.5166], ["N", 0.8333, 0.1667, 0.5166], ["Ga", 0.0, 0.5, 0.4759], ["Ga", 0.1667, 0.8333, 0.4759], ["Ga", 0.0, 0.0, 0.4759], ["Ga", 0.1667, 0.3333, 0.4759], ["Ga", 0.3333, 0.6667, 0.4759], ["Ga", 0.3333, 0.1667, 0.4759], ["Ga", 0.5, 0.5, 0.4759], ["Ga", 0.6667, 0.8333, 0.4759], ["Ga", 0.5, 0.0, 0.4759], ["Ga", 0.6667, 0.3333, 0.4759], ["Ga", 0.8333, 0.6667, 0.4759], ["Ga", 0.8333, 0.1667, 0.4759], ["N", 0.1667, 0.6667, 0.4626], ["N", 0.3333, 1.0, 0.4626], ["N", 0.1667, 0.1667, 0.4626], ["N", 0.3333, 0.5, 0.4626], ["N", 0.5, 0.8333, 0.4626], ["N", 0.5, 0.3333, 0.4626], ["N", 0.6667, 0.6667, 0.4626], ["N", 0.8333, 1.0, 0.4626], ["N", 0.6667, 0.1667, 0.4626], ["N", 0.8333, 0.5, 0.4626], ["N", 0.0, 0.8333, 0.4626], ["N", 1.0, 0.3333, 0.4626], ["Ga", 0.1667, 0.6667, 0.4218], ["Ga", 0.3333, 1.0, 0.4218], ["Ga", 0.1667, 0.1667, 0.4218], ["Ga", 0.3333, 0.5, 0.4218], ["Ga", 0.5, 0.8333, 0.4218], ["Ga", 0.5, 0.3333, 0.4218], ["Ga", 0.6667, 0.6667, 0.4218], ["Ga", 0.8333, 1.0, 0.4218], ["Ga", 0.6667, 0.1667, 0.4218], ["Ga", 0.8333, 0.5, 0.4218], ["Ga", 0.0, 0.8333, 0.4218], ["Ga", 1.0, 0.3333, 0.4218], ["N", 0.0, 0.5, 0.4085], ["N", 0.1667, 0.8333, 0.4085], ["N", 0.0, 0.0, 0.4085], ["N", 0.1667, 0.3333, 0.4085], ["N", 0.3333, 0.6667, 0.4085], ["N", 0.3333, 0.1667, 0.4085], ["N", 0.5, 0.5, 0.4085], ["N", 0.6667, 0.8333, 0.4085], ["N", 0.5, 0.0, 0.4085], ["N", 0.6667, 0.3333, 0.4085], ["N", 0.8333, 0.6667, 0.4085], ["N", 0.8333, 0.1667, 0.4085], ["Ga", 0.0, 0.5, 0.3678], ["Ga", 0.1667, 0.8333, 0.3678], ["Ga", 0.0, 0.0, 0.3678], ["Ga", 0.1667, 0.3333, 0.3678], ["Ga", 0.3333, 0.6667, 0.3678], ["Ga", 0.3333, 0.1667, 0.3678], ["Ga", 0.5, 0.5, 0.3678], ["Ga", 0.6667, 0.8333, 0.3678], ["Ga", 0.5, 0.0, 0.3678], ["Ga", 0.6667, 0.3333, 0.3678], ["Ga", 0.8333, 0.6667, 0.3678], ["Ga", 0.8333, 0.1667, 0.3678], ["N", 0.1667, 0.6667, 0.3545], ["N", 0.3333, 1.0, 0.3545], ["N", 0.1667, 0.1667, 0.3545], ["N", 0.3333, 0.5, 0.3545], ["N", 0.5, 0.8333, 0.3545], ["N", 0.5, 0.3333, 0.3545], ["N", 0.6667, 0.6667, 0.3545], ["N", 0.8333, 1.0, 0.3545], ["N", 0.6667, 0.1667, 0.3545], ["N", 0.8333, 0.5, 0.3545], ["N", 0.0, 0.8333, 0.3545], ["N", 1.0, 0.3333, 0.3545], ["H", 0.3333, 1.0, 0.3332], ["H", 0.1667, 0.1667, 0.3332], ["H", 0.3333, 0.5, 0.3332], ["H", 0.5, 0.8333, 0.3332], ["H", 0.6667, 0.6667, 0.3332], ["H", 0.6667, 0.1667, 0.3332], ["H", 0.8333, 0.5, 0.3332], ["H", 0.0, 0.8333, 0.3332], ["H", 1.0, 0.3333, 0.3332], ["Ga", 0.9973, 0.5041, 0.9994], ["Ga", 0.1637, 0.8358, 0.9988], ["Ga", 0.999, 0.0041, 0.0012], ["Ga", 0.1651, 0.3369, 0.9984], ["Ga", 0.3328, 0.6683, 0.9994], ["Ga", 0.3311, 0.1684, 0.0026], ["Ga", 0.5036, 0.4982, 0.9966], ["Ga", 0.666, 0.8362, 0.0004], ["Ga", 0.4963, 0.9994, 0.9993], ["Ga", 0.665, 0.3313, 0.0016], ["Ga", 0.8355, 0.6719, 0.9999], ["Ga", 0.8331, 0.1693, 0.0017], ["N", 0.1658, 0.6692, 0.0129], ["N", 0.3299, 1.0, 0.0135], ["N", 0.1635, 0.1718, 0.0139], ["N", 0.3372, 0.5017, 0.0111], ["N", 0.4982, 0.8328, 0.0131], ["N", 0.4996, 0.335, 0.0137], ["N", 0.6659, 0.6671, 0.0119], ["N", 0.8326, 0.0011, 0.0145], ["N", 0.6637, 0.1642, 0.0137], ["N", 0.8319, 0.5027, 0.0131], ["N", 0.0006, 0.838, 0.0134], ["N", 0.0008, 0.3396, 0.013], ["Ga", 0.1667, 0.6672, 0.0535], ["Ga", 0.3328, 0.9993, 0.0539], ["Ga", 0.1657, 0.1677, 0.0542], ["Ga", 0.3344, 0.5001, 0.0528], ["Ga", 0.4996, 0.8332, 0.0537], ["Ga", 0.5001, 0.3344, 0.0541], ["Ga", 0.6662, 0.6662, 0.0532], ["Ga", 0.8333, 0.9998, 0.0545], ["Ga", 0.6658, 0.1656, 0.0542], ["Ga", 0.8338, 0.5006, 0.0539], ["Ga", 0.0007, 0.8341, 0.054], ["Ga", 0.0009, 0.3347, 0.0537], ["N", 0.0, 0.5, 0.0674], ["N", 0.1667, 0.8333, 0.0674], ["N", 0.0, 0.0, 0.0674], ["N", 0.1667, 0.3333, 0.0674], ["N", 0.3333, 0.6667, 0.0674], ["N", 0.3333, 0.1667, 0.0674], ["N", 0.5, 0.5, 0.0674], ["N", 0.6667, 0.8333, 0.0674], ["N", 0.5, 0.0, 0.0674], ["N", 0.6667, 0.3333, 0.0674], ["N", 0.8333, 0.6667, 0.0674], ["N", 0.8333, 0.1667, 0.0674], ["Ga", 0.0, 0.5, 0.1081], ["Ga", 0.1667, 0.8333, 0.1081], ["Ga", 0.0, 0.0, 0.1081], ["Ga", 0.1667, 0.3333, 0.1081], ["Ga", 0.3333, 0.6667, 0.1081], ["Ga", 0.3333, 0.1667, 0.1081], ["Ga", 0.5, 0.5, 0.1081], ["Ga", 0.6667, 0.8333, 0.1081], ["Ga", 0.5, 0.0, 0.1081], ["Ga", 0.6667, 0.3333, 0.1081], ["Ga", 0.8333, 0.6667, 0.1081], ["Ga", 0.8333, 0.1667, 0.1081], ["N", 0.1667, 0.6667, 0.1214], ["N", 0.3333, 1.0, 0.1214], ["N", 0.1667, 0.1667, 0.1214], ["N", 0.3333, 0.5, 0.1214], ["N", 0.5, 0.8333, 0.1214], ["N", 0.5, 0.3333, 0.1214], ["N", 0.6667, 0.6667, 0.1214], ["N", 0.8333, 1.0, 0.1214], ["N", 0.6667, 0.1667, 0.1214], ["N", 0.8333, 0.5, 0.1214], ["N", 0.0, 0.8333, 0.1214], ["N", 1.0, 0.3333, 0.1214], ["Ga", 0.1667, 0.6667, 0.1622], ["Ga", 0.3333, 1.0, 0.1622], ["Ga", 0.1667, 0.1667, 0.1622], ["Ga", 0.3333, 0.5, 0.1622], ["Ga", 0.5, 0.8333, 0.1622], ["Ga", 0.5, 0.3333, 0.1622], ["Ga", 0.6667, 0.6667, 0.1622], ["Ga", 0.8333, 1.0, 0.1622], ["Ga", 0.6667, 0.1667, 0.1622], ["Ga", 0.8333, 0.5, 0.1622], ["Ga", 0.0, 0.8333, 0.1622], ["Ga", 1.0, 0.3333, 0.1622], ["N", 0.0, 0.5, 0.1755], ["N", 0.1667, 0.8333, 0.1755], ["N", 0.0, 0.0, 0.1755], ["N", 0.1667, 0.3333, 0.1755], ["N", 0.3333, 0.6667, 0.1755], ["N", 0.3333, 0.1667, 0.1755], ["N", 0.5, 0.5, 0.1755], ["N", 0.6667, 0.8333, 0.1755], ["N", 0.5, 0.0, 0.1755], ["N", 0.6667, 0.3333, 0.1755], ["N", 0.8333, 0.6667, 0.1755], ["N", 0.8333, 0.1667, 0.1755], ["Ga", 0.0, 0.5, 0.2162], ["Ga", 0.1667, 0.8333, 0.2162], ["Ga", 0.0, 0.0, 0.2162], ["Ga", 0.1667, 0.3333, 0.2162], ["Ga", 0.3333, 0.6667, 0.2162], ["Ga", 0.3333, 0.1667, 0.2162], ["Ga", 0.5, 0.5, 0.2162], ["Ga", 0.6667, 0.8333, 0.2162], ["Ga", 0.5, 0.0, 0.2162], ["Ga", 0.6667, 0.3333, 0.2162], ["Ga", 0.8333, 0.6667, 0.2162], ["Ga", 0.8333, 0.1667, 0.2162], ["N", 0.1667, 0.6667, 0.2296], ["N", 0.3333, 1.0, 0.2296], ["N", 0.1667, 0.1667, 0.2296], ["N", 0.3333, 0.5, 0.2296], ["N", 0.5, 0.8333, 0.2296], ["N", 0.5, 0.3333, 0.2296], ["N", 0.6667, 0.6667, 0.2296], ["N", 0.8333, 1.0, 0.2296], ["N", 0.6667, 0.1667, 0.2296], ["N", 0.8333, 0.5, 0.2296], ["N", 0.0, 0.8333, 0.2296], ["N", 1.0, 0.3333, 0.2296], ["H", 0.3333, 1.0, 0.2508], ["H", 0.1667, 0.1667, 0.2508], ["H", 0.3333, 0.5, 0.2508], ["H", 0.5, 0.8333, 0.2508], ["H", 0.6667, 0.6667, 0.2508], ["H", 0.6667, 0.1667, 0.2508], ["H", 0.8333, 0.5, 0.2508], ["H", 0.0, 0.8333, 0.2508], ["H", 1.0, 0.3333, 0.2508], ["O", 0.8221, 0.8768, 0.913], ["O", 0.5623, 0.1503, 0.8054], ["Ta", 0.8588, 0.8287, 0.8794], ["O", 0.6925, 0.8784, 0.8701], ["O", 0.6616, 0.4622, 0.6842], ["O", 0.1703, 0.8473, 0.6228], ["Sn", 0.3202, 0.1719, 0.6945], ["O", 0.7523, 0.0822, 0.9121], ["O", 0.1909, 0.5008, 0.8037], ["O", 0.4842, 0.945, 0.7155], ["Ta", 0.1878, 0.0964, 0.8403], ["O", 0.1721, 0.4745, 0.6646], ["O", 0.2961, 0.303, 0.9169], ["O", 0.005, 0.9781, 0.8583], ["Ta", 0.3423, 0.4656, 0.6485], ["Ta", 0.1727, 0.1461, 0.9385], ["Sn", 0.5952, 0.4844, 0.8518], ["Sn", 0.9994, 0.8299, 0.6441], ["O", 0.7935, 0.5018, 0.9213], ["O", 0.4736, 0.9554, 0.6234], ["O", 0.1786, 0.3409, 0.6221], ["O", 0.6904, 0.8642, 0.9625], ["O", 0.6519, 0.9463, 0.6737], ["O", 0.3013, 0.1708, 0.9652], ["O", 0.8344, 0.9992, 0.7204], ["O", 0.4562, 0.2585, 0.7244], ["Sn", 0.6043, 0.9786, 0.7828], ["O", 0.6202, 0.4262, 0.7678], ["Ta", 0.608, 0.3944, 0.9355], ["O", 0.8147, 0.3575, 0.7837], ["O", 0.5243, 0.1199, 0.8606], ["O", 0.0059, 0.7097, 0.6743], ["O", 0.6572, 0.3184, 0.9637], ["O", 0.1933, 0.2412, 0.8199], ["Sn", 0.8288, 0.9928, 0.6476], ["O", 0.8093, 0.1808, 0.8642], ["O", 0.0066, 0.1401, 0.9165], ["O", 0.2747, 0.0479, 0.8113], ["O", 0.8846, 0.3834, 0.6668], ["O", 0.5891, 0.6066, 0.7272], ["O", 0.3345, 0.462, 0.7673], ["Sn", 0.6773, 0.3245, 0.6624], ["O", 0.3194, 0.2175, 0.8667], ["Ta", 0.3235, 0.4179, 0.8863], ["Sn", 0.3457, 0.0125, 0.6427], ["Sn", 0.5952, 0.7853, 0.8345], ["O", 0.9912, 0.3919, 0.9106], ["O", 0.1129, 0.5983, 0.706], ["O", 0.7138, 0.9473, 0.8104], ["O", 0.4844, 0.1539, 0.6712], ["Ta", 0.8234, 0.0131, 0.9422], ["O", 0.6035, 0.8573, 0.7513], ["O", 0.5355, 0.4814, 0.9586], ["O", 0.0717, 0.6174, 0.7636], ["Ta", 0.9676, 0.6558, 0.9342], ["O", 0.8463, 0.155, 0.6212], ["O", 0.5117, 0.6545, 0.8013], ["O", 0.4596, 0.6447, 0.6683], ["Sn", 0.3707, 0.0822, 0.891], ["O", 0.1511, 0.825, 0.9599], ["O", 0.5119, 0.2332, 0.9142], ["O", 0.8592, 0.6696, 0.6227], ["O", 0.5332, 0.4691, 0.8907], ["Sn", 0.0624, 0.5766, 0.6639], ["O", 0.9987, 0.0241, 0.9618], ["Sn", 0.9757, 0.9515, 0.7095], ["Ta", 0.9525, 0.2377, 0.8904], ["O", 0.9024, 0.7769, 0.7308], ["O", 0.2596, 0.9623, 0.8574], ["O", 0.1511, 0.1158, 0.7174], ["O", 0.1601, 0.3427, 0.9593], ["O", 0.3644, 0.6634, 0.6215], ["O", 0.3262, 0.6587, 0.742], ["O", 0.9437, 0.7407, 0.8976], ["Ta", 0.6586, 0.3515, 0.7991], ["O", 0.1903, 0.857, 0.7264], ["O", 0.4078, 0.8882, 0.7969], ["O", 0.4302, 0.9406, 0.9042], ["O", 0.8435, 0.1596, 0.9641], ["O", 0.724, 0.6934, 0.8502], ["O", 0.6715, 0.3057, 0.6228], ["Sn", 0.6199, 0.4477, 0.7249], ["O", 0.474, 0.9802, 0.962], ["O", 0.3349, 0.8108, 0.6687], ["O", 0.4132, 0.5234, 0.8496], ["O", 0.3002, 0.5421, 0.9071], ["Sn", 0.0072, 0.6787, 0.7289], ["O", 0.8279, 0.4827, 0.7291], ["Ta", 0.4074, 0.9997, 0.8276], ["O", 0.201, 0.0004, 0.6698], ["Sn", 0.3222, 0.8382, 0.9401], ["O", 0.4708, 0.4818, 0.622], ["O", 0.0326, 0.496, 0.623], ["O", 0.0021, 0.5229, 0.9601], ["Sn", 0.3397, 0.4411, 0.8096], ["O", 0.0307, 0.3528, 0.7495], ["Sn", 0.621, 0.0165, 0.8787], ["Ta", 0.1671, 0.5194, 0.766], ["O", 0.7336, 0.4455, 0.8333], ["O", 0.1513, 0.6791, 0.9193], ["O", 0.4904, 0.3837, 0.8169], ["Sn", 0.8397, 0.3179, 0.7436], ["O", 0.3443, 0.1586, 0.6206], ["O", 0.314, 0.6661, 0.9601], ["O", 0.9716, 0.9742, 0.6218], ["O", 0.1321, 0.3135, 0.8726], ["Sn", 0.3021, 0.7808, 0.7116], ["Ta", 0.4843, 0.8003, 0.6478], ["Sn", 0.5011, 0.6504, 0.7568], ["O", 0.6999, 0.1177, 0.754], ["Sn", 0.1545, 0.5012, 0.9381], ["O", 0.873, 0.6894, 0.9619], ["Sn", 0.0016, 0.3107, 0.6439], ["Ta", 0.6776, 0.0151, 0.7143], ["O", 0.6587, 0.8504, 0.6242], ["O", 0.483, 0.8808, 0.8474], ["O", 0.8861, 0.8748, 0.672], ["O", 0.201, 0.0246, 0.9156], ["O", 0.3357, 0.336, 0.6729], ["O", 0.965, 0.1563, 0.6692], ["O", 0.7526, 0.208, 0.7075]]}, "definitions": "The barrier for holes is the channel's valence edge less the insulator's, and that for electrons is the insulator's conduction edge less the channel's. By our own rule, the glass's valence edge passes over one filled level for every 20 anions, which in oxides usually puts it 0.2 to 0.7 eV under the highest, and with nitrogen can put it further. Its conduction edge passes over up to as many empty levels that are spread over fewer than ten atoms.", "run_times": ["r²SCAN and HSE06 on the channel's crystal (4 atoms): 11 s on 16 vCPUs (Intel Xeon).", "melt, quench and vibrations of the glass with PET-MAD, 6 runs (112 atoms): 1,865 to 2,452 s each on 4 vCPUs (AMD EPYC).", "r²SCAN relaxation of the glass in the DFT code, 6 runs (112 atoms): 153 to 952 s each on 16 vCPUs (AMD EPYC, Intel Xeon).", "levels of the glass in the DFT code, once with HSE06 and twice with dielectric-dependent PBE0, 6 runs (112 atoms): 381 to 1,181 s each on 16 vCPUs (AMD EPYC, Intel Xeon).", "melt and quench of the insulator on the channel with PET-MAD, 10 runs (289 atoms): 786 to 1,802 s each on 16 vCPUs (AMD EPYC, Intel Xeon).", "r²SCAN relaxation of the stack in the DFT code, 10 runs (379 atoms): 416 to 886 s each on 16 vCPUs (AMD EPYC, Intel Xeon)."]}